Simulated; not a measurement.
{"formula": "MnFe2Ti3(PO4)6", "space_group": "P1", "property": "relaxed structure and formation energy", "method": {"name": "r²SCAN+U (U = 1.7 eV on Mn, 2.5 eV on Fe and 1.4 eV on Ti)", "program": "dft", "known_error": "On oxides and halides with a U in our tests, it missed measured formation enthalpies by 0.03 eV per atom and volumes by 1% on average. Its competing phases and elements may have used one too. Put on one zero, their energies agreed within 0.13 meV per atom in nine of ten, but about one magnetic run in fifty ended in another state."}, "notes": ["A learned potential took the relaxation's first steps, and DFT finished it. No distortion of lower symmetry was looked for, except any that an order of spins or orbitals brings, so the crystal may be unstable against one.", "The hull is built from a list of measured and predicted phases of these elements, in the same method. Most of those were relaxed by a learned potential and then loosely by DFT, which in a few left the potential's cell as it was.", "The energies of the metals with a U, and of O₂, F₂ and Cl₂, each have a shift that is fitted to measured formation enthalpies.", "A label such as Fe1 counts that element's sites, in the structure's order.", "The formation energy is relative to Mn's fitted energy, Fe's fitted energy, Ti's fitted energy, black P (measured enthalpies usually start from red P or else from white P, which lies higher) and O₂'s fitted energy.", "Our list of phases has no other structure of this formula, so none was compared.", "The relaxed crystal is itself among the listed phases, one from the Materials Project.", "Its gap is called direct or indirect in the zone of the magnetic cell, which is twice as large as the crystal's primitive cell and folds its bands.", "In our tests on oxides, the gap in r²SCAN with a U missed measured ones by 0.5 eV on average, and was about as often too wide as too narrow.", "r²SCAN+U can choose the wrong magnetic order, or give one to a crystal that really has none.", "With a U, an order of the d orbitals can distort a crystal far more than it really does."], "caution": "Some of these results are doubtful; see the notes after them.", "structure": {"cell": {"a": 8.443, "b": 8.518, "c": 8.519, "alpha": 60.83, "beta": 61.1, "gamma": 61.12}, "sites": [["Mn", "1a", 0, 0, 0], ["Fe", "1a", 0.1384, 0.1439, 0.1405], ["Fe", "1a", 0.6404, 0.6451, 0.6419], ["Ti", "1a", 0.2844, 0.289, 0.2864], ["Ti", "1a", 0.4973, 0.4993, 0.4972], ["Ti", "1a", 0.7876, 0.7932, 0.7908], ["P", "1a", 0.0966, 0.6831, 0.4006], ["P", "1a", 0.1943, 0.599, 0.8956], ["P", "1a", 0.3988, 0.1008, 0.6829], ["P", "1a", 0.5935, 0.8995, 0.1921], ["P", "1a", 0.6822, 0.4027, 0.0994], ["P", "1a", 0.8958, 0.195, 0.5958], ["O", "1a", 0.025, 0.6533, 0.8319], ["O", "1a", 0.0574, 0.2008, 0.4011], ["O", "1a", 0.1035, 0.8714, 0.2445], ["O", "1a", 0.1401, 0.5227, 0.334], ["O", "1a", 0.1754, 0.7481, 0.9524], ["O", "1a", 0.1972, 0.4049, 0.0576], ["O", "1a", 0.2433, 0.1036, 0.8718], ["O", "1a", 0.2477, 0.6152, 0.4907], ["O", "1a", 0.3337, 0.1437, 0.5209], ["O", "1a", 0.3907, 0.5661, 0.7348], ["O", "1a", 0.3976, 0.0605, 0.1962], ["O", "1a", 0.4862, 0.2529, 0.617], ["O", "1a", 0.5224, 0.3344, 0.1408], ["O", "1a", 0.5569, 0.9038, 0.7017], ["O", "1a", 0.5609, 0.7373, 0.3855], ["O", "1a", 0.6137, 0.489, 0.2516], ["O", "1a", 0.6483, 0.8374, 0.0233], ["O", "1a", 0.699, 0.5615, 0.9033], ["O", "1a", 0.7359, 0.3904, 0.5604], ["O", "1a", 0.7436, 0.9576, 0.1726], ["O", "1a", 0.8327, 0.0269, 0.6479], ["O", "1a", 0.8733, 0.2483, 0.1042], ["O", "1a", 0.8975, 0.7007, 0.5571], ["O", "1a", 0.9532, 0.173, 0.7465]], "relaxed_in": "r²SCAN+U (U = 1.7 eV on Mn, 2.5 eV on Fe and 1.4 eV on Ti)", "before_relaxation": {"source": "a calculated one from the Materials Project", "space_group": "R3", "cell": {"a": 8.724, "c": 20.803}, "sites": [["Mn", "3a", 0, 0, 0], ["Fe", "3a", 0, 0, 0.1403], ["Fe", "3a", 0, 0, 0.6418], ["Ti", "3a", 0, 0, 0.2861], ["Ti", "3a", 0, 0, 0.4979], ["Ti", "3a", 0, 0, 0.7891], ["P", "9b", 0.0013, 0.2984, 0.8941], ["P", "9b", 0.0046, 0.7104, 0.3935], ["O", "9b", 0.0034, 0.2125, 0.9558], ["O", "9b", 0.0089, 0.178, 0.5625], ["O", "9b", 0.0234, 0.8261, 0.0726], ["O", "9b", 0.0253, 0.8294, 0.4517], ["O", "9b", 0.147, 0.4776, 0.5007], ["O", "9b", 0.1471, 0.6701, 0.9991], ["O", "9b", 0.1688, 0.4859, 0.8843], ["O", "9b", 0.1721, 0.6909, 0.3853]]}}, "values": {"formation_energy_eV_per_atom": -2.608, "energy_above_hull_meV_per_atom": 26, "band_gap_eV": 1.16, "gap_is_direct": false, "least_direct_gap_eV": 1.18, "density_g_per_cm3": 3.3, "volume_Å3_per_atom": 12.31, "magnetic_order": "antiferromagnetic", "kind_of_order_is_decided_in_this_method": true, "net_moment_μB_per_formula_unit": 0.0, "dimensions_of_bonding": 3, "is_polar": true, "nearest_neighbours_Å": {"P–O": 1.48, "Ti–O": 1.86, "Mn–O": 2.03, "Fe–O": 2.09}, "neighbours": {"Mn": "6 O at 2.03 to 2.27 Å [MnO₆ octahedron, uneven bonds, angles 78 to 104°]", "Fe1": "6 O at 2.09 to 2.21 Å [FeO₆ octahedron, angles 71 to 104°]", "Fe2": "6 O at 2.14 to 2.25 Å", "Ti1 and Ti3": "6 O at 1.87 to 2.12 Å [TiO₆ octahedron, uneven bonds, angles 76 to 98°]", "Ti2": "6 O at 1.86 to 2.02 Å [TiO₆ octahedron, angles 80 to 97°]", "P1, P2, P3, P4, P5 and P6": "4 O at 1.48 to 1.56 Å", "O1, O4, O8, O9, O12, O13, O16, O17 and O21": "1 P at 1.53 to 1.56 Å and 1 Ti at 1.86 to 1.90 Å (P–O–Ti 153 to 159°)", "O2, O6, O10, O11, O14, O15, O18, O19 and O23": "1 P at 1.55 to 1.56 Å, 1 Ti at 1.99 to 2.12 Å and 1 Fe at 2.14 to 2.25 Å", "O3, O7 and O22": "1 P at 1.51 Å, 1 Fe at 2.09 to 2.16 Å and 1 Mn at 2.20 to 2.27 Å", "O5, O20 and O24": "1 P at 1.48 Å and 1 Mn at 2.03 to 2.04 Å (P–O–Mn 144 to 146°)"}, "shortest_distances_of_other_pairs_Å": {"Mn–Fe": 2.91, "Fe–Ti": 2.98}, "lowest_mixture_of_other_formulas": [{"formula": "MnTi4(PO4)6", "space_group": "R-3", "share_of_atoms": 0.694, "formation_energy_eV_per_atom": -2.8, "structure_is_from": "the Materials Project"}, {"formula": "Fe3(PO4)2", "space_group": "P2_1/c", "share_of_atoms": 0.232, "formation_energy_eV_per_atom": -2.156, "structure_is_from": "the Materials Project"}, {"formula": "Mn2P2O7", "space_group": "C2/m", "share_of_atoms": 0.044, "formation_energy_eV_per_atom": -2.459}, {"formula": "FeTi2O2(PO4)2", "space_group": "P2_1/c", "share_of_atoms": 0.03, "formation_energy_eV_per_atom": -2.744, "structure_is_from": "the Materials Project"}], "energy_above_that_mixture_meV_per_atom": 26}, "notes_on_the_results": {"notes": ["The crystal's structure is within 0.1 Å of space group R3.", "The crystal's relaxation began in space group R3 with 36 atoms in the primitive cell, and didn't keep that symmetry.", "Through its 6 O, Mn shares a face with 1 Fe, and corners with 6 P. Through its 6 O, Fe1 shares faces with 1 Mn and 1 Ti, and corners with 6 P. Through its 6 O, Fe2 shares faces with 2 Ti, and corners with 6 P. Through its 6 O, each Ti shares a face with 1 Fe, and corners with 6 P. Through its 4 O, each P shares corners with 1 Mn, 2 Fe and 3 Ti.", "Occupations of the d shells' natural orbitals, out of 1 for each spin, with U = 2.5 eV on Fe and 1.7 eV on Mn and 1.4 eV on Ti: Mn, majority 1.00 × 2, 0.99 × 3 and minority 0.09, 0.08, 0.03 × 2, 0.02; Fe1, majority 1.00 × 2, 0.99 × 3 and minority 0.98, 0.09, 0.07, 0.03 × 2; Fe2, majority 1.00 × 2, 0.99 × 3 and minority 0.98, 0.09, 0.06, 0.02 × 2; Ti1, 0.27 × 2, 0.17 × 2, 0.14 in both spins. Other sites are left out.", "The electrons with a U may settle in several states, and this is the lowest that a search found in this cell. The orbitals with a U have less symmetry than the starting structure, and the atoms were free to follow."]}, "run_times": {"relaxation_and_ground_state": ["The learned potential PET-OMat, first guess at the structure, which DFT may not use (36 atoms): 16 s on 4 vCPUs (AMD EPYC).", "r²SCAN+U single point (36 atoms, 3×3×3 k-mesh, spin-polarised): 31 s on 16 vCPUs (AMD EPYC).", "r²SCAN+U search for the lowest filling of the orbitals, 2 runs (36 atoms, spin-polarised, light settings): 11 min (9 k-points) and 19 min (8 k-points) on 4 vCPUs (AMD EPYC).", "r²SCAN+U search for the lowest filling of the orbitals (72 atoms, 4 k-points, spin-polarised, light settings): 5.7 min on 16 vCPUs (AMD EPYC).", "r²SCAN+U single point, 43 runs (spin-polarised): from 30 s (36 atoms, 3×3×3 k-mesh) to 2.3 min (72 atoms, 12 k-points, light settings) on 16 vCPUs, summing to 51 min.", "r²SCAN+U relaxation, 8 runs (spin-polarised): from 2.5 min (36 atoms, 3×3×3 k-mesh, 5 steps) to 9.9 min (72 atoms, 72 k-points, 2 steps) on 16 vCPUs, summing to 50 min.", "r²SCAN+U single point with band energies, 2 runs (72 atoms, 72 k-points, spin-polarised): 7.5 min (bands at 37 k-points) and 8.8 min (bands at 95 k-points) on 16 vCPUs (AMD EPYC).", "Together these used 35 vCPU-hours."]}}